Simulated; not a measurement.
{"formula": "RuRh2Zn", "space_group": "P4/mmm", "property": "orbital make-up of the electronic states", "method": {"name": "r²SCAN, with Löwdin's projections of the states", "program": "our DFT code", "known_error": "In our tests on 61 crystals, our DFT code and VASP agreed within 0.05 eV on a centre and 1 point on a share nine times in ten, but another choice of orbitals often changes a share by 10 to 60% of itself, and typically moves a centre by 0.1 eV, or by 0.3 for an early metal's d and 0.7 for a metal's p."}, "notes": ["Our DFT code projects the states on free atoms' orbitals, made orthogonal by Löwdin's method, and our own script averages over energy, so counts and shares are approximate.", "A shell's centre is the mean energy of the middle 80% of its filled states, over all its element's atoms, and its marks are the means around their 10% and 90% points. Its count includes its share of the bonds, so a formally empty shell has one too.", "In our tests against measurement (in arXiv:1505.05245 and arXiv:2007.11150), r²SCAN put the d states of Zn and Cd 1.6 to 3.2 eV too high.", "Energies are from the Fermi level, and states are counted down to −12 eV, or −17 for Zn 3d. A shell may have gaps between its marks, so its centre is a mean and needn't be a level. Weight in a distant band can pull a mark far out, and the centre too.", "Densities of states are of both spins, and are converged to about 5%, except beside narrow peaks and in dips. Those at the Fermi level are averaged over about 0.1 eV, so beside a steep edge they take in its tail.", "The rest of the states lies in shells that aren't named, such as most elements' outer s, or in no orbital, as between the atoms. Most metals' empty p shells aren't projected on, so their neighbours' counts and shares take in part of that weight."], "structure": {"cell": {"a": 2.727, "c": 7.264}, "sites": [["Ru", "1a", 0, 0, 0], ["Rh", "2h", 0.5, 0.5, 0.2501], ["Zn", "1b", 0, 0, 0.5]], "relaxed_in": "r²SCAN", "starting_structure": "a calculated one from the Alexandria database"}, "values": {"filled_shells": {"Ru 4d": {"electrons_per_atom": 7.1, "centre_eV": -3.24, "lower_mark_eV": -5.5, "upper_mark_eV": -0.7}, "Rh 4d": {"electrons_per_atom": 8.3, "centre_eV": -2.91, "lower_mark_eV": -5.4, "upper_mark_eV": -0.8}, "Zn 3d": {"electrons_per_atom": 10.0, "centre_eV": -7.3, "lower_mark_eV": -7.7, "upper_mark_eV": -6.4}}, "states_at_the_fermi_level_per_eV_per_atom": 0.57, "mean_states_per_eV_per_atom_in_ranges_from_the_fermi_level": {"−1.5 to 0 eV": 0.99, "−0.3 to 0 eV": 0.59, "0 to 0.3 eV": 0.72, "0 to 1.5 eV": 0.83}, "shares_at_the_fermi_level_percent": {"Rh 4d": 46, "Ru 4d": 44, "Zn 3d": 1, "the rest": 9}, "states_at_the_fermi_level_per_eV_per_atom_of_its_element": {"Ru 4d": 0.99, "Rh 4d": 0.52, "Zn 3d": 0.013}}, "ground_state": {"method": "r²SCAN", "program": "our DFT code", "energy_above_hull_meV_per_atom": 46, "magnetic_order": "none"}, "notes_on_the_results": {"notes": ["Within 1.5 eV of the Fermi level the density of states, per eV and atom and averaged over about 0.1 eV, is highest (1.47) at −1.10 eV. Within 1.5 eV of the Fermi level it is lowest (0.35) at the upper end of that range."]}, "run_times": {"this_property": ["Our DFT code, r²SCAN single point with density of states (4 atoms, 845 k-points, 5,184-point k-mesh for the density of states): 18 s on 4 vCPUs (AMD EPYC)."]}}